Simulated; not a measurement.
{"formula": "NbO2", "space_group": "I4_1/a", "property": "point defect", "of": {"defect": "F on O's site", "site": ["O", "16f", 0.1027, 0.4012, 0.0078]}, "method": {"name": "DD-RSH-CAM supercell at one k-point, with the atoms held where r²SCAN left them after a search in PBEsol, and corrected for its size", "program": "VASP 6.6.1, with our DFT code for the band gap and the permittivities, and pydefect 0.10.1 for the correction", "known_error": "Seventeen donors' levels were 0.19 eV from measured ones on average, but the six deeper than 0.1 eV were 0.4 off and the worst 1.7."}, "notes": ["Charges from +1 to −1 were calculated, in a supercell of 72 atoms whose images lie 9.7 Å apart. There, at one mean-value k-point, away from Γ, VASP relaxed eleven defect structures with PBEsol, and then, with r²SCAN, the best at each charge that the defect held. A relaxation stops, often at its first step in the second functional, once it is predicted to gain under 4 meV more in the first or 8 meV in the second, and that gain is counted. One that runs out of steps may have up to 50 meV left. The size correction (after Kumagai and Oba) uses a static permittivity of 21 to 32 by axis. Of two sites it is on the one that is lowest at a charge of +1, by 0.41 eV in PBEsol. Its other charges were started only there, and on another site its levels may differ.", "Only the nearest neighbours are listed, so longer bonds may be left out.", "A shallow level's depth isn't the hybrid's own, since the model takes its mass and permittivity from the study in r²SCAN.", "The remaining notes are on the crystal's structure and ground state.", "A crystal with this formula and space group has been made, but this one began from another, predicted structure, and needn't have the same arrangement of atoms."], "caution": "Some of these results are doubtful; see the notes after them.", "values": {"host_band_gap_eV": 1.24, "stable_charges": [1, 0], "further_charges_may_be_stable": true, "transition_levels": [{"charges": "+1/0", "above_valence_band_eV": 1.22, "below_conduction_band_eV": 0.01, "kind": "shallow donor"}]}, "structure": {"origin_choice": 2, "cell": {"a": 9.688, "c": 5.991}, "sites": [["Nb", "16f", 0.0115, 0.0078, 0.2767], ["O", "16f", 0.1027, 0.4012, 0.0078], ["O", "16f", 0.1094, 0.3851, 0.4868]], "relaxed_in": "r²SCAN", "starting_structure": "a calculated one from the Open Quantum Materials Database"}, "ground_state": {"method": "r²SCAN", "program": "our DFT code", "energy_above_hull_meV_per_atom": 0, "magnetic_order": "none"}, "notes_on_the_results": {"notes": ["VASP then ran DD-RSH-CAM on two of the defect's structures and on the perfect cell, with the atoms held. Those are the states that were stable in r²SCAN or might become so, and the hybrid hasn't tested any other charge. The valence-band top is the perfect cell's highest level, moved by r²SCAN's step from its k-point to the true top, and the gap of 1.2 eV is DD-RSH-CAM's by our DFT code. DD-RSH-CAM's share of exact exchange falls from 100% at short range to 9% at long range, which is the inverse of the crystal's electronic permittivity, and is half way between at 0.3 Å. Where a band edge is made of d levels whose shell isn't full, DD-RSH-CAM's gap can be far too wide: by 1 to 3 eV in the monoxides from MnO to NiO (Liu et al., 2020, J. Phys.: Condens. Matter 32, 015502). In our tests it is 0.7 eV too wide in TiO₂, whose shell is empty, and in LiCoO₂, whose cobalt has no moment, it is 6.5 eV where HSE06 gives 4.2.", "As the Fermi level rises through the gap, the defect's charge goes from +1 to 0. (+1/0) is shallow: no deeper state of its electron was found, and a hydrogen-like model with a calculated band mass of 0.72 free-electron masses binds it by roughly 0.013 eV. No negative state was found to be stable in the gap.", "Counting from the valence-band top, the study from r²SCAN's energies, in HSE06's gap of 1.3 eV, has (+1/0) shallow, about 0.013 eV from the conduction-band bottom by a hydrogen-like model.", "At a charge of +1, it has 3 Nb at 2.10 to 2.25 Å, where O had 3 Nb at 1.92 to 2.18 Å.", "In DD-RSH-CAM some of the charge is in a band at a charge of 0, so that state is left out.", "At a charge of −1 the extra electrons spread widely from each of the search's usual starting structures that settled in PBEsol, whose conduction band lies too low. So four distorted starting structures were relaxed again at a k-point where that band lies 0.32 eV higher. None gave a settled structure with those electrons localised in the gap. A DX centre isn't ruled out.", "These further numbers aren't settled. A state at a charge of 0 isn't counted, since some of the charge is in a band. If it is counted, then by DD-RSH-CAM's own states, at +1 and 0, (+1/0) lies 0.06 eV below the conduction-band bottom. The energy of so spread an electron depends on the cell. At its one k-point, the perfect crystal's lowest empty level lies 0.23 eV above the conduction-band bottom, and the electron gains up to 0.18 eV by exchange with itself.", "The remaining notes are on the crystal's structure and ground state.", "At its size, the gap in r²SCAN is typically 20 to 40% too narrow, by our tests, and can be under half the real one."]}, "run_times": {"this_property": ["Our DFT code, r²SCAN DFPT permittivity and Born charges with their ground state (24 atoms, 160 k-points, further k-points of its own for the field's response): 49 s on 16 vCPUs (AMD EPYC).", "Our DFT code, RPA@r²SCAN dielectric matrix at one q-point with its ground state (24 atoms, 3 k-points, 1,173 empty bands, 150 eV screening cutoff): 33 s on 16 vCPUs (AMD EPYC).", "Our DFT code, DD-RSH-CAM single point (24 atoms, 81 k-points): 3.0 min on 16 vCPUs (AMD EPYC).", "Our DFT code, DD-RSH-CAM's screened stand-in single point with band energies (24 atoms, 81 k-points, bands at 2 k-points): 2.8 min on 16 vCPUs (AMD EPYC).", "Our DFT code, r²SCAN single point (24 atoms, 32 k-points): 9 s on 4 vCPUs (AMD EPYC).", "Our DFT code, HSE06 single point with band energies (24 atoms, 81 k-points, bands at 2 k-points): 2.3 min on 16 vCPUs (AMD EPYC).", "Our DFT code, r²SCAN single point with band energies (24 atoms, 81 k-points, bands at 4 k-points): 13 s on 4 vCPUs (AMD EPYC).", "Our DFT code, r²SCAN DFPT Γ-point phonons, permittivity and Born charges with their ground state (24 atoms, 160 k-points, further k-points of its own for the field's response): 1.9 min on 16 vCPUs (AMD EPYC).", "pydefect, finite-size charge corrections, 11 runs: 2 to 3 s each on 4 vCPUs, summing to 29 s.", "Its runs, timed or not, include those on the perfect crystal, and the semilocal search for the defect's structures."]}}